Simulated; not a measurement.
{"formula": "Ba2CaBi2", "space_group": "Ibam", "property": "relaxed structure and formation energy", "method": {"name": "r²SCAN+rVV10", "program": "our DFT code"}, "notes": ["A learned potential took the relaxation's first steps, and DFT finished it. No distortion of lower symmetry was looked for, except any that an order of spins or orbitals brings, so the crystal may be unstable against one.", "The values with spin–orbit coupling rest on a further run, with no atom moved. All the others leave it out. In our tests on six compounds, our DFT code and VASP differed by 0.01 eV per atom on average in the coupling's effect on the formation energy.", "The hull is built from a list of measured and predicted phases of these elements, in the same method. Most of those were relaxed by a learned potential and then loosely by DFT, which in a few left the potential's cell as it was.", "Without spin–orbit coupling, which lowers free atoms of Tl, Pb, Bi and Po, the cohesive energy is too high.", "The formation energy is relative to bcc Ba, fcc Ca and rhombohedral Bi.", "Its two gaps alone don't show whether spin–orbit coupling has inverted the bands.", "Without spin–orbit coupling, the gap in r²SCAN+rVV10 of a compound of Pb, Bi or Po can be far wider than the real one, as it is in PbTe and Bi₂Te₃.", "With spin–orbit coupling a gap in r²SCAN+rVV10 is usually too narrow, unless the bands are inverted, so it needn't be nearer the real one than the gap without."], "values": {"formation_energy_eV_per_atom": -1.127, "energy_above_hull_meV_per_atom": 28, "cohesive_energy_eV_per_atom": 3.48, "band_gap_eV": 0.87, "gap_is_direct": true, "least_direct_gap_eV": 0.87, "density_g_per_cm3": 5.62, "volume_Å3_per_atom": 43.33, "magnetic_order": "none", "formation_energy_with_spin_orbit_eV_per_atom": -1.11, "band_gap_with_spin_orbit_eV": 0.59, "least_direct_gap_with_spin_orbit_eV": 0.59, "dimensions_of_bonding": 3, "is_polar": false, "nearest_neighbours_Å": {"Ca–Bi": 3.15, "Ba–Bi": 3.5}, "neighbours": {"Ba": "5 Bi at 3.50 to 3.79 Å and 2 Ca at 3.98 Å", "Ca": "4 Bi at 3.15 Å, 2 Ca at 3.66 Å and 4 Ba at 3.98 Å", "Bi": "2 Ca at 3.15 Å (71° apart) and 5 Ba at 3.50 to 3.79 Å"}, "lowest_mixture_of_other_formulas": [{"formula": "Ba3Bi2", "space_group": "I-42d", "share_of_atoms": 0.5, "formation_energy_eV_per_atom": -1.177, "structure_is_by_analogy": true}, {"formula": "BaCa2Bi2", "space_group": "P-3m1", "share_of_atoms": 0.5, "formation_energy_eV_per_atom": -1.133, "structure_is_by_analogy": true}], "energy_above_that_mixture_meV_per_atom": 28}, "structure": {"cell": {"a": 8.389, "b": 14.121, "c": 7.315}, "sites": [["Ba", "8j", 0.1563, 0.3559, 0], ["Ca", "4a", 0, 0, 0.25], ["Bi", "8j", 0.2393, 0.1128, 0]], "relaxed_in": "r²SCAN+rVV10", "before_relaxation": {"source": "a calculated one from the Alexandria database", "space_group": "Ibam", "cell": {"a": 8.579, "b": 14.208, "c": 7.387}, "sites": [["Ba", "8j", 0.1539, 0.356, 0], ["Ca", "4a", 0, 0, 0.25], ["Bi", "8j", 0.2405, 0.1122, 0]]}}, "notes_on_the_results": {"notes": ["Another structure of this formula, one from Alexandria in space group Cmc2_1, lies 26 meV per atom below the crystal. That structure has a formation energy of −1.154 eV per atom and 43.5 Å³ per atom, and is listed with 10 atoms in its primitive cell. On its own mesh of k-points, that structure's gap is 1.2 eV in r²SCAN+rVV10.", "No moments survive from a start with parallel spins.", "The band gap is direct, at the zone-boundary point k = (0, 1, 0). Here k is in the reciprocal axes of the conventional cell."], "on_the_method": {"known_error": "On compounds with a large volume per atom in our tests, it missed measured formation enthalpies by 0.06 eV per atom and volumes by 1.7% on average. Its competing phases and elements may have used any of our builds. Put on one zero, their energies agreed within 0.13 meV per atom in nine of ten, but about one magnetic run in fifty ended in another state."}}, "run_times": {"relaxation_and_ground_state": ["The learned potential PET-MAD, first guess at the structure, which DFT may not use (10 atoms): 17 s on 4 vCPUs (AMD EPYC).", "Our DFT code, r²SCAN+rVV10 single point, 2 runs (10 atoms): 11 s (32 k-points) and 12 s (3×3×3 k-mesh, spin-polarised) on 4 vCPUs (AMD EPYC).", "Our DFT code, r²SCAN+rVV10 relaxation (10 atoms, 3×3×3 k-mesh, 6 steps): 17 s on 4 vCPUs (AMD EPYC).", "Our DFT code, r²SCAN+rVV10 relaxation (10 atoms, 5×5×5 k-mesh, 2 steps): 11 s on 16 vCPUs (AMD EPYC).", "Our DFT code, r²SCAN+rVV10 single point with band energies (10 atoms, 72 k-points, bands at 56 k-points): 11 s on 16 vCPUs (AMD EPYC).", "Our DFT code, r²SCAN+rVV10 single point with band energies (10 atoms, 72 k-points, bands at 4 k-points): 14 s on 4 vCPUs (AMD EPYC).", "Our DFT code, r²SCAN+rVV10+SOC single point with band energies, 2 runs (10 atoms, 32 k-points): 11 s (bands at 9 k-points) and 57 s (with a search for the band edges over many further k-points) on 16 vCPUs (AMD EPYC).", "Together these used 29 vCPU-minutes."]}}